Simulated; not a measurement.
{"formula": "ScZrTe4", "space_group": "P2/m", "property": "one free layer's structure and bands, and the energy to peel it off the crystal", "method": {"name": "r²SCAN+rVV10", "program": "dft", "known_error": "In our tests its exfoliation energies lay within the wide scatter of measurements for three crystals and 35% under the one measurement for a fourth, and of gapless layers only graphene has been compared, whose work function it put 0.3 eV too low."}, "notes": ["Energies are for each Å² that the layer has in the crystal.", "The layer's values leave out spin–orbit coupling.", "The shortest contact between the crystal's layers is Te–Te.", "The layer was relaxed with about 14 Å of vacuum between its images, keeping its symmetry, and wasn't tested for distortions or unstable vibrations. Its cell is converged to about 0.3% by its stress, with any steps made between relaxations in fixed cells.", "The space group and the ground state are the bulk crystal's, as are the sizes of the errors in the later notes, though their warnings about the method hold for the layer too."], "structure": {"free_layer": {"layer_group_in_its_standard_setting": "p2/m11", "cell": {"a": 3.921, "b": 6.806, "gamma": 90.0}, "columns": ["element", "x", "y", "height_Å"], "atoms": [["Sc", 0.0, 0.0, 0.0], ["Zr", 0.5, 0.5, 0.0], ["Te", 0.0, 0.3336, -1.816], ["Te", 0.5, 0.8313, -1.81], ["Te", 0.5, 0.1687, 1.81], ["Te", 0.0, 0.6664, 1.816]], "relaxed_in": "r²SCAN+rVV10"}, "bulk_crystal": {"cell": {"a": 6.651, "b": 3.987, "c": 6.912, "beta": 90.09}, "sites": [["Sc", "1a", 0, 0, 0], ["Zr", "1f", 0, 0.5, 0.5], ["Te", "2m", 0.2652, 0, 0.3342], ["Te", "2n", 0.2627, 0.5, 0.8325]], "relaxed_in": "r²SCAN+rVV10", "starting_structure": "a calculated one from the Alexandria database"}}, "values": {"exfoliation_energy_meV_per_Å2": 23.0, "exfoliation_energy_meV_per_atom": 106, "layer_band_gap_eV": 0.0, "layer_states_at_fermi_level_per_eV_per_atom": 0.3, "layer_work_function_eV": 5.8, "layer_magnetic_order": "none", "layer_thickness_between_outermost_nuclei_Å": 3.63, "layer_strain_when_freed_percent": {"least": -1.7, "greatest": -1.5}, "layer_spacing_in_the_crystal_Å": 6.65, "shortest_contact_between_layers_Å": 3.87}, "ground_state": {"method": "r²SCAN+rVV10", "program": "dft", "energy_above_hull_meV_per_atom": 62, "magnetic_order": "none"}, "run_times": {"this_property": ["r²SCAN+rVV10 single point, 11 runs (6 atoms): from 11 s to 27 s (both of those: 1,120 k-points) on 16 vCPUs (AMD EPYC), summing to 3.3 min.", "r²SCAN+rVV10 single point, 2 runs (6 atoms, 112 k-points, cell with vacuum): 22 to 28 s each on 4 vCPUs (AMD EPYC).", "r²SCAN+rVV10 relaxation in a fixed cell, 4 runs (6 atoms, 112 k-points, cell with vacuum): from 11 s (4 steps) to 18 s (6 steps) on 16 vCPUs (AMD EPYC), summing to 57 s.", "r²SCAN+rVV10 single point with band energies (6 atoms, 112 k-points, bands at 148 k-points, cell with vacuum): 12 s on 16 vCPUs (AMD EPYC).", "Together these used 74 vCPU-minutes."]}}